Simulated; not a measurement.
{"formula": "La4CoIn12", "space_group": "Im-3m", "property": "magnetic ground state among collinear orders", "method": {"name": "r²SCAN", "program": "dft", "known_error": "On metals of V to Ni other than oxides and halides in our tests, it told rightly whether a magnet has a net moment or is an antiferromagnet in 82 of 96, made strong magnets' net moments 14% too large on average, and gave moments to 13 of 22 that have no magnetic order. Its competing phases and elements may have used any of our builds. Put on one zero, their energies agreed within 0.13 meV per atom in nine of ten, but about one magnetic run in fifty ended in another state."}, "notes": ["The moments are spins alone, and a site's is that within a sphere whose radius is about 0.4 of its atom's shortest bond.", "r²SCAN puts the magnetic metals Cr, Fe and Co too low in energy beside many of their compounds, so one that has been made can seem unstable, most of all where that element is among its competing phases.", "Plain r²SCAN's moments in the antiferromagnetic metals that we tested were about right where the measured ones are large, but 1 to 2 μB too high where those are about 2 μB or less. Plain r²SCAN also gives moments, small or large, to many metals that have no magnetic order."], "caution": "Some of these results are doubtful; see the notes after them.", "structure": {"cell": {"a": 9.542}, "sites": [["La", "8c", 0.25, 0.25, 0.25], ["Co", "2a", 0, 0, 0], ["In", "12d", 0.25, 0, 0.5], ["In", "12e", 0.274, 0, 0]], "relaxed_in": "r²SCAN", "starting_structure": "a calculated one from the Alexandria database"}, "values": {"magnetic_order": "antiferromagnetic", "kind_of_order_is_decided_in_this_method": true, "net_moment_μB_per_formula_unit": 0.0, "site_moments_μB": {"Co": [0.94, -0.94]}, "list_of_orders": [{"order": "the ground state's order (spins opposed in half of the Co–Co pairs at 8.26 Å)", "energy_meV_per_magnetic_atom": -15.6}, {"order": "spins opposed in all of the Co–Co pairs at 8.26 Å", "energy_meV_per_magnetic_atom": -3.3}, {"order": "no moments", "energy_meV_per_magnetic_atom": 0}, {"order": "parallel spins (0.6 μB on Co)", "energy_meV_per_magnetic_atom": 0.8}]}, "ground_state": {"method": "r²SCAN", "program": "dft", "energy_above_hull_meV_per_atom": 30}, "notes_on_the_results": {"notes": ["By their coarse meshes of k-points, the list's energies can be several meV off.", "Spins are opposed in half of the Co–Co pairs at 8.26 Å and in 2/3 at 9.54 Å. The spins form alternating (110) layers, 6.7 Å apart. Only some starts reach its moments, and DFT often gives such a metal moments that the real one lacks, so this one's may not be real.", "This is the lowest state found from five collinear starts. The list's distances and energies, per Co, are from rougher runs with fewer k-points, on the structure relaxed from parallel spins. With the two compared states relaxed and with the full k-points, this state lies 10.2 meV per Co below the state without moments.", "In its magnetic order, a distortion shifts atoms by up to 0.01 Å, which is averaged out in the structure that is given."]}}